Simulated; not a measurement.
{"formula": "GdCuO3", "space_group": "Pnma", "property": "magnetic ordering temperature, exchange couplings and magnons", "method": {"name": "r²SCAN fit to collinear orders' energies, with a classical Monte Carlo", "program": "The DFT code and UppASD 6.0.2", "known_error": "Our tests had too few crystals with such spins to give its error."}, "notes": ["These values belong to the calculated collinear order, which may well not be the real one, and another order would have others.", "The couplings are from the energies of collinear orders, with the relaxed crystal held. 15 runs were made, in cells of up to 40 atoms. The k-meshes have 36 to 72 points.", "The Curie–Weiss temperature is much rougher than an ordering temperature, and can have the wrong sign where couplings compete.", "A coupling's neighbours are the number of such pairs that an atom of its first site has, on average.", "With the same couplings, quantum spins S would have mean-field and Curie–Weiss temperatures (S + 1)/S times as large as these classical ones.", "The model leaves out the spins' dipolar energy, which matters where they order at a few kelvin.", "The remaining notes are on the crystal's structure and ground state.", "r²SCAN can choose the wrong magnetic order, or give one to a crystal that really has none."], "caution": "Some of these results are doubtful; see the notes after them.", "values": {"neel_temperature_K": 1.6, "mean_field_temperature_K": 4.4, "curie_weiss_temperature_K": -5.0, "model_keeps_the_order": true, "magnon_bandwidth_meV": 0.34, "fastest_magnon_speed_km_per_s": 0.16, "mean_spins_with_what_they_induce_μB": {"Gd": 7.0}, "chief_couplings": [{"pair": "Gd–Gd", "distance_Å": 3.76, "neighbours": 2, "spins": "opposed", "J_meV": -0.52}, {"pair": "Gd–Gd", "distance_Å": 3.93, "neighbours": 2, "spins": "opposed", "J_meV": -0.14}, {"pair": "Gd–Gd", "distance_Å": 4.27, "neighbours": 2, "spins": "opposed", "J_meV": 0.03}, {"pair": "Gd–Gd", "distance_Å": 4.76, "neighbours": 4, "spins": "parallel", "J_meV": -0.03}, {"pair": "Gd–Gd", "distance_Å": 5.25, "neighbours": 2, "spins": "parallel", "J_meV": 0.02}, {"pair": "Gd–Gd", "distance_Å": 6.11, "neighbours": 2, "spins": "opposed", "J_meV": 0.01}]}, "structure": {"cell": {"a": 6.292, "b": 7.027, "c": 5.253}, "sites": [["Gd", "4c", 0.1034, 0.25, 0.4747], ["Cu", "4a", 0, 0, 0], ["O", "4c", 0.4608, 0.25, 0.6132], ["O", "8d", 0.1554, 0.5476, 0.7113]], "relaxed_in": "r²SCAN", "starting_structure": "a calculated one from the Open Quantum Materials Database"}, "ground_state": {"method": "r²SCAN", "program": "dft", "energy_above_hull_meV_per_atom": 28, "magnetic_order": "antiferromagnetic", "kind_of_order_is_decided_in_this_method": false}, "notes_on_the_results": {"notes": ["They are fitted to E = −Σ J e·e over pairs of unit vectors, so a positive J favours parallel spins. There are 7 couplings, out to 6.2 Å, which take in those of longer bonds. Of the couplings, 1 is too small to tell from none, and taken as none. The fit misses the energies by 0.01 meV per spin, where those energies span 1.2 meV per spin.", "All of one atom's couplings add up to: Gd +1.15 meV. In such a sum each counts as positive where it favours this order. In the model, parallel spins lie 1.2 meV per spin above this order, with the structure held.", "This order isn't quite stable in the model, but cooling it in UppASD finds nothing that is lower by a thousandth of its energy.", "In one direction its order has next to no stiffness, since its layers or chains are hardly coupled or since couplings cancel, and a lone layer or chain of such spins never quite orders. So the Monte Carlo's figure is only an estimate: the temperature at which the order spreads across the finite sample that was simulated, or across one of its layers. Whether and where the real crystal orders would depend on its anisotropy and on quantum fluctuations, which are left out.", "The magnons are from linear spin-wave theory without anisotropy. The long waves' speed in the slowest direction couldn't be settled.", "The remaining notes are on the crystal's structure and ground state.", "Learned potentials relaxed some other structures of this formula and put them higher, and DFT didn't calculate them, so one may still be lower.", "The magnetic order is undecided, since the lowest states are too close to rank with confidence.", "In r²SCAN, a gap as narrow as this crystal's is often half the real one, or less."]}, "run_times": {"this_property": ["r²SCAN single point, 3 runs (20 atoms, 72 k-points, spin-polarised): 37 to 57 s each on 4 vCPUs (AMD EPYC), summing to 2.5 min.", "r²SCAN single point, 12 runs (spin-polarised): from 12 s (20 atoms, 72 k-points) to 51 s (40 atoms, 40 k-points) on 16 vCPUs (AMD EPYC), summing to 5.4 min.", "UppASD, classical Heisenberg Monte Carlo temperature scan with the model's ground state and spin waves (4 spins and 28 couplings per cell, supercells of some thousands of spins): 24 s on 16 vCPUs (Intel Xeon).", "Together these used 1.7 vCPU-hours."]}}